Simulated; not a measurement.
{"fragment": "C2H2", "formula": "C2H2", "face": "Ir(211)", "about": "Part of a network of reactions for the thermal atomic layer deposition of Ir on itself. The slab was cut from the crystal at rev-vdW-DF2's lattice (a = 3.859 Å), and is 8.5 Å thick, with its lowest 50% of atoms held. It has (111) terraces three atoms wide, between (100) steps. In rev-vdW-DF2's tests of this slab with Cl, CO and an adatom, a finer k-mesh than the energies' moved an energy of adsorption by up to 0.008 eV (0.4%), a wider cell (where the site was the same) by 0.009 eV (0.5%), and more held layers by 0.02 eV (1.2%), where the percentages are of those energies' mean size.", "method": "Plane-wave PAW DFT. rev-vdW-DF2 made the structures and vibrations, from starts that learned potentials proposed, and r²SCAN+rVV10, optB88-vdW and RPBE are single points on those structures. optB88-vdW is close kin to rev-vdW-DF2, so their agreement shows little, and RPBE has no dispersion, so it binds large fragments too weakly. A star marks what is adsorbed. Each fragment is alone in its cell on a clean face, where a film that grows is crowded and rough. Energies are electronic, with no zero-point energy unless they say so. The slab is Ir72, with its lowest 36 atoms held, in a cell of 1.09 nm² by 25 Å, with a dipole correction. Its k-mesh is 2×2 shifted for structures and 3×3 shifted for energies, which are extrapolated from a Gaussian smearing of 0.2 eV. Each energy had a search for lower electronic states. rev-vdW-DF2's also tested for a magnet, and the other methods have spin only where it found one. Free molecules and solids were relaxed in rev-vdW-DF2 too, in cells and meshes of their own, and each method has one cutoff for them and the slab. Atoms count as bonded within 1.22 times the sum of their covalent radii plus 0.1 Å, and hollows of different stacking aren't told apart. Wavenumbers are with the slab held still, so by the reduced mass the stretch of a bond to one of its atoms is too low, by up to about half where that atom is much the lighter.", "search": "The learned potential PET-MAD relaxed 40 starts, which were made by docking it at random sites. It then tried 16 changes to the lowest. Another learned potential relaxed 96 more starts. DFT relaxed 5 of the proposed structures.", "known_errors": ["Against 9 binding energies of H, O and small molecules on Ru, Rh and Ir, derived from measurements, the mean absolute error was 0.33 eV (29% of the mean size) in rev-vdW-DF2, 0.49 (43%) in r²SCAN+rVV10, 0.33 (29%) in optB88-vdW and 0.29 (25%) in RPBE. In rev-vdW-DF2, all of them were too strong. RPBE's error is mostly that of NH₃ and two alkanes, which it binds too weakly or not at all. In rev-vdW-DF2, 7 differences between them of over 0.2 eV (0.61 on average) were 25% off, and 100% had the right sign. So rev-vdW-DF2 missed our pass mark (0.2 eV and 25%, with differences under 50% off and 85% right in sign). Trends between faces are barely tested. No measured case had a halogen, a precursor or a large ligand, or was on Mo or a compound.", "A random 75 early fragments were searched again, about three times as hard and from another seed. In rev-vdW-DF2 that found a state over 0.1 eV lower (3% of a mean formation energy) in 6 of them, by at most 0.8 eV. The larger ones among them had had about 50 to 65 starts on PET-MAD, where later ones have 112."], "adsorption_energy_eV": {"reaction": "C2H2(g) → C2H2*", "rev-vdW-DF2": -3.42, "r²SCAN+rVV10": -3.82, "optB88-vdW": -3.21, "RPBE": -2.56, "range": "1.26 eV, 39% of their mean size (0.61 eV without RPBE)", "signs": "agree"}, "formation_energy_eV": {"reaction": "2 CH4(g) → C2H2* + 3 H2(g)", "rev-vdW-DF2": 1.08, "r²SCAN+rVV10": 1.09, "optB88-vdW": 1.22, "RPBE": 1.98, "range": "0.90 eV, 67% of their mean size (0.14 eV without RPBE)", "signs": "agree"}, "desorption": {"about": "Whole, by detailed balance with an ideal gas, assuming that every collision sticks with no barrier, on 15 sites a nm². It may react sooner. The adsorbate's atoms vibrate harmonically on a rigid slab, with imaginary modes and those under 50 cm⁻¹ raised to that, which understates the entropy of what is loosely bound.", "°C": [200, 300, 400], "rev-vdW-DF2_zero_point_change_on_adsorbing_eV": 0.1, "free_energy_of_adsorption_at_10_Pa_eV": {"rev-vdW-DF2": [-2.13, -1.86, -1.6], "r²SCAN+rVV10": [-2.52, -2.25, -1.99], "optB88-vdW": [-1.92, -1.65, -1.39], "RPBE": [-1.26, -1.0, -0.74]}, "log10_rate_constant_per_s": {"rev-vdW-DF2": [-18.4, -12.2, -7.8], "r²SCAN+rVV10": [-22.6, -15.7, -10.8], "optB88-vdW": [-16.2, -10.4, -6.3], "RPBE": [-9.3, -4.6, -1.4], "range": [13.3, 11.1, 9.4], "range_without_RPBE": [6.4, 5.3, 4.5]}}, "in_rev-vdW-DF2": {"bonded": "C to 2 Ir (×2)", "bonds_to_the_slab_Å": {"C1–Ir(s)": [2.09, 2.11], "C3–Ir(s)": [2.09, 2.11]}, "own_bonds_Å": {"C1–H2": 1.1, "C1–C3": 1.45, "C3–H4": 1.1}, "bader_charge_e": -0.33, "bader_charges_e": {"C1": -0.23, "H2": 0.07, "C3": -0.23, "H4": 0.07}, "work_function_eV": {"clean": 5.53, "with_it": 5.26}, "d_band_centre_of_the_bonded_atoms_when_clean_eV": -2.06, "largest_move_of_a_slab_atom_Å": 0.13, "wavenumbers_cm-1": "281 361 401 516 618 773 852 982 1116 1153 2974 2990", "poses_and_their_eV_above_it_on_the_structures_mesh": [["C to 2 Ir (×2)", 0.0], ["C to 2 Ir (×2)", 0.14], ["C to 2 Ir (×2)", 0.19], ["C to 2 Ir (×2)", 0.46], ["C to 1 Ir (×2)", 0.65]], "structure_Å": "C1 0.00 0.00 0.72; H2 -0.15 0.68 1.57; C3 1.13 -0.92 0.72; H4 1.82 -0.93 1.57; Ir(s) -0.17 0.80 -1.22; Ir(s) -1.66 -1.03 -0.01; Ir(s) 1.94 -0.93 -1.22; Ir(s) 0.45 -2.75 -0.01"}, "run_times": ["a search for a fragment's poses with the learned potential PET-MAD (76 atoms): 126 s on 16 vCPUs (AMD EPYC).", "relaxations with a learned potential, and not DFT (76 atoms): 12 s on one shared H100.", "rev-vdW-DF2 relaxation of a slab, 6 runs (72 to 76 atoms): 37 to 306 s each on 16 vCPUs (AMD EPYC, Intel Xeon).", "rev-vdW-DF2 single point on a slab, with a search for lower electronic states, 3 runs (72 to 76 atoms): 23 to 1,108 s each on 16 vCPUs (AMD EPYC, Intel Xeon).", "r²SCAN+rVV10 single point on a slab, with a search for lower electronic states, 2 runs (72 to 76 atoms): 120 to 154 s each on 16 vCPUs (AMD EPYC).", "optB88-vdW single point on a slab, with a search for lower electronic states, 2 runs (72 to 76 atoms): 48 s each on 16 vCPUs (AMD EPYC).", "RPBE single point on a slab, with a search for lower electronic states, 2 runs (72 to 76 atoms): 37 to 180 s each on 16 vCPUs (AMD EPYC, Intel Xeon).", "rev-vdW-DF2 force constants of an adsorbate by finite differences in the DFT code (76 atoms): 909 s on 16 vCPUs (Intel Xeon)."]}